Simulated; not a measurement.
{"material": "amorphous TiO₂", "defect": "Pb in place of Ti", "method": "These results are calculated by density functional theory, in the hybrid HSE06 unless a key names another functional. The film is modelled by 6 periodic cells, with no surface, which were chosen from 8 for a low energy and a wide gap. First the learned potential PET-MAD-S 1.6 quenched them from the melt at about 50 K/ps, with springs to keep hot anions from pairing. r²SCAN then aged each by keeping whichever of over 100 local disturbances lowered it, and r²SCAN+rVV10 relaxed it to zero stress. Plain r²SCAN then relaxed its atoms once more. Each site is a random Ti atom of a cell. The film only relaxes about the defect, and isn't melted or annealed with it, so an impurity that was there during growth may be bonded otherwise. Our plane-wave PAW DFT code relaxed each charge at fixed volume and spin, first in r²SCAN (500 eV) from distorted starts and from the neighbouring charges' structures, and then in HSE06 (450 eV) from the best of those, at Γ. Spin–orbit coupling and zero-point motion are left out. Charged cells have Kumagai and Oba's correction, and vertical levels that of Gake et al., both in our own code, with the film's dielectric constants from perturbation theory in r²SCAN, at Γ in one to three of its cells.", "known_error": "In our tests, mostly on vacancies, H and main-group guests in oxides and nitrides, a site's thermodynamic level in HSE06 moved by 0.05 eV in VASP at the same structures (root mean square), by 0.2 in a cell four times as large, and by 0.2 with 60% more starts, which moved a mean of six sites by 0.1. Most hardly moved, and a few by 1 eV or more. Those starts moved HSE06's vertical levels by 0.4 eV, and formation energies in both HSE06 and r²SCAN by 0.2, apart from two sites in Si₃N₄. Where we compared them, HSE06's gaps of such cells lay from about 1.5 eV under measured ones (SiO₂ and AlN) to about 1 over (Nb₂O₅), so whether a level near an edge is in a real film's gap isn't settled.", "check_against_measurements": "In HSE06, eleven vertical levels in amorphous oxides were 0.9 eV from measured absorption, photoemission and detrapping energies (root mean square), which misses our bar of 0.6, though an absorption also has the attraction that these leave out. The error in a change was 1.2 eV, against 2.1 for predicting none. HSE06's thermodynamic levels in two silicate glasses failed against redox potentials in melts: under 80% of pairs were in order, and changes were worse than predicting none. A melt compensates each charge and these cells don't, and the errors follow the defect's charge, by about 1 eV for each unit.", "definitions": "A level is the Fermi level at which two relaxed charges are equal in energy, whatever barrier lies between them. A vertical level keeps the atoms of its first charge, and has no attraction between electron and hole. Each method's edges are its own highest filled and lowest empty levels of the same cell with nothing added. They can be tail states, and they and the film's own traps can lie on the miscoordinated atoms that a fast quench leaves. U is the level at which a charge gains an electron less that at which it loses one. It is given only at sites where every carrier is on or beside the defect, and the spin on the Pb changes in both steps with no bond between anions made or broken, so its mean needn't be the difference of the mean levels. A carrier counts as spread if under about half of it lies in a sphere of 15 atoms' volume. So small a cell can't hold a shallow, hydrogen-like state. A state with no unpaired electron is spin-restricted. Each method has its own state of each charge, which is the lowest that it found, except that one with a spread carrier has to be 0.7 eV lower to count, and one with a carrier trapped elsewhere 0.5 eV. Charges that weren't tried can be lower, as the film itself can trap further carriers. A bond is any contact within 0.45 Å of the covalent radii's sum that no third atom bridges at over 80°. Formation energies have the Fermi level at the method's own valence edge, and exchange atoms with fcc Pb and ω-Ti. They leave out what the glass itself gained, where undoing the defect shows a gain. If the Pb held all the change, its formal valence would be the charge plus 4. An atom's spin or share is that in its Voronoi cell.", "charges_tried": ["+1", "0", "−1", "−2"], "site": "5 of 6", "place_angstrom": [9.52, 2.36, 8.8], "bonds_of_the_Ti_that_was_there_in_r2scan": "O at 1.73, O at 1.86, O at 1.92, O at 1.93, O at 2.02 Å", "the_host_cells_atoms_by_number_of_bonds_in_r2scan": {"O": {"2": 16, "3": 49, "4": 7}, "Ti": {"5": 12, "6": 21, "7": 3}}, "structure_before_relaxing_made_from_the_r2scan_host": {"lattice_angstrom": [[10.598, 0.088, -0.123], [0.089, 10.547, -0.091], [-0.128, -0.089, 11.126]], "positions_angstrom": {"O1": [3.13, 9.48, 5.54], "O2": [3.75, 8.34, 9.42], "O3": [0.63, 1.91, 8.08], "O4": [7.34, 2.26, 3.4], "O5": [7.53, 2.37, 9.15], "O6": [6.27, 10.16, 5.37], "O7": [8.81, 9.53, 0.02], "O8": [8.12, 7.13, 4.63], "O9": [8.92, 0.26, 5.01], "O10": [9.63, 1.46, 10.42], "O11": [5.44, 4.07, 9.72], "O12": [1.95, 5.38, 2.14], "O13": [6.67, 7.08, 6.96], "O14": [5.39, 8.2, 3.67], "O15": [3.64, 4.04, 0.66], "O16": [0.79, 0.66, 3.8], "O17": [9.02, 5.43, 6.49], "O18": [6.1, 1.52, 6.97], "O19": [10.34, 7.64, 5.94], "O20": [7.91, 5.31, 10.35], "O21": [2.17, 3.1, 3.22], "O22": [5.11, 6.12, 11.08], "O23": [2.23, 6.89, 5.01], "O24": [5.13, 3.42, 3.04], "O25": [3.52, 4.98, 4.67], "O26": [7.21, 5.79, 2.03], "O27": [8.35, 9.03, 6.47], "O28": [0.64, 10.0, 6.58], "O29": [6.01, 10.56, 2.42], "O30": [3.5, 0.93, 7.66], "O31": [9.66, 4.08, 8.82], "O32": [0.9, 4.98, 6.38], "O33": [2.56, 6.31, 10.87], "O34": [4.18, 6.16, 2.51], "O35": [1.37, 2.35, 0.89], "O36": [4.38, 1.67, 1.07], "O37": [5.25, 1.43, 9.38], "O38": [9.12, 7.21, 8.45], "O39": [0.69, 5.95, 9.11], "O40": [3.6, 5.98, 8.48], "O41": [7.16, 1.04, 0.64], "O42": [3.0, 0.09, 2.86], "O43": [9.89, 7.13, 0.0], "O44": [0.43, 8.78, 4.14], "O45": [6.05, 5.76, 4.3], "O46": [0.76, 10.27, 1.14], "O47": [2.78, 3.23, 9.5], "O48": [1.81, 7.35, 7.38], "O49": [5.58, 9.85, 10.35], "O50": [8.08, 4.43, 4.51], "O51": [7.53, 10.13, 8.44], "O52": [6.28, 7.63, 9.26], "O53": [3.29, 3.84, 7.0], "O54": [4.33, 6.8, 6.23], "O55": [10.52, 4.6, 0.42], "O56": [8.95, 1.49, 7.19], "O57": [2.75, 0.55, 10.2], "O58": [6.61, 8.27, 1.22], "O59": [4.0, 8.55, 0.94], "O60": [9.91, 2.73, 2.27], "O61": [2.97, 8.24, 3.13], "O62": [1.12, 8.0, 1.58], "O63": [0.93, 8.61, 9.83], "O64": [8.27, 8.79, 3.0], "O65": [1.73, 1.91, 5.9], "O66": [6.5, 4.29, 7.0], "O67": [9.08, 0.44, 2.24], "O68": [4.9, 9.3, 7.54], "O69": [9.97, 2.68, 5.0], "O70": [6.81, 3.5, 1.24], "O71": [4.1, 1.34, 4.84], "O72": [-0.13, 4.94, 3.57], "Ti73": [7.53, 0.26, 6.55], "Ti74": [-0.62, 4.42, 5.19], "Ti75": [2.81, 5.58, 6.51], "Ti76": [0.62, 4.04, 2.14], "Ti77": [2.39, 1.54, 4.17], "Ti78": [2.83, 2.16, 11.14], "Ti79": [10.36, 1.41, 0.96], "Ti80": [6.63, 4.93, 0.08], "Ti81": [4.56, 0.14, 6.1], "Ti82": [7.0, 7.32, 3.13], "Ti83": [5.91, 1.85, 1.92], "Ti84": [4.88, 7.5, 7.9], "Ti85": [9.0, 1.65, 3.63], "Ti86": [9.2, 8.66, 4.8], "Ti87": [9.77, 5.48, 10.18], "Ti88": [4.16, 10.36, 9.14], "Ti89": [2.43, 2.4, 7.66], "Ti90": [1.58, 8.54, 5.8], "Ti91": [3.72, 4.79, 10.17], "Ti92": [6.8, 0.66, 9.95], "Ti93": [6.84, 4.29, 3.14], "Ti94": [7.78, 9.87, 1.47], "Ti95": [1.46, 9.57, 2.8], "Ti96": [2.67, 6.98, 1.54], "Ti97": [10.57, 8.75, 0.02], "Ti98": [10.46, 6.39, 7.28], "Ti99": [7.19, 5.58, 5.88], "Ti100": [4.5, 9.42, 2.48], "Ti101": [0.01, 1.09, 6.36], "Ti102": [2.07, 7.3, 9.3], "Ti103": [7.72, 8.19, 8.07], "Ti104": [3.97, 6.92, 4.31], "Ti105": [6.11, 2.94, 8.19], "Ti106": [3.55, 4.41, 2.94], "Ti107": [5.35, 7.99, 10.91], "Pb108": [9.52, 2.36, 8.8]}}, "gap_in_hse06_ev": 4.22, "gap_in_r2scan_ev": 2.98, "levels": [{"charges": "+1/0", "above_valence_edge_in_hse06_ev": 0.79, "below_conduction_edge_in_hse06_ev": 3.42, "above_valence_edge_in_r2scan_ev": 0.22, "notes_on_hse06": ["Here the spin changes on the atoms beside the Pb, and hardly on the Pb itself."]}, {"charges": "0/−1", "above_valence_edge_in_hse06_ev": 2.88, "below_conduction_edge_in_hse06_ev": 1.33, "above_valence_edge_in_r2scan_ev": 2.0}, {"charges": "−1/−2", "above_valence_edge_in_hse06_ev": 1.68, "below_conduction_edge_in_hse06_ev": 2.54, "above_valence_edge_in_r2scan_ev": 1.15}, {"charges": "0/−2", "above_valence_edge_in_hse06_ev": 2.28, "below_conduction_edge_in_hse06_ev": 1.94, "above_valence_edge_in_r2scan_ev": 1.58}], "vertical_levels": [{"from_charge": "+1", "to_charge": "0", "above_valence_edge_in_hse06_ev": 2.08, "below_conduction_edge_in_hse06_ev": 2.13}, {"from_charge": "0", "to_charge": "−1", "above_valence_edge_in_hse06_ev": 4.12, "below_conduction_edge_in_hse06_ev": 0.09}, {"from_charge": "−1", "to_charge": "0", "above_valence_edge_in_hse06_ev": 1.53, "below_conduction_edge_in_hse06_ev": 2.68}, {"from_charge": "−1", "to_charge": "−2", "above_valence_edge_in_hse06_ev": 3.29, "below_conduction_edge_in_hse06_ev": 0.93}, {"from_charge": "−2", "to_charge": "−1", "above_valence_edge_in_hse06_ev": 0.48, "below_conduction_edge_in_hse06_ev": 3.74}], "u_by_charge_in_hse06_ev": {"−1": -1.21}, "states_in_hse06": [{"charge": "+1", "unpaired_electrons": 1, "carriers": "on or beside the defect", "lowest_of_the_charges_tried_at_fermi_levels": "below 0.79 eV", "formation_energy_in_r2scan_ev": 7.86, "correction_included_in_hse06_ev": 0.17, "bonds_of_the_added_Pb": "O at 2.03, O at 2.06, O at 2.07, O at 2.10, O at 2.11 Å", "atoms_with_most_spin": [{"atom": "O31", "spin": 0.61, "from_the_added_atom_angstrom": 2.1, "bonds": "Ti at 2.03, Pb at 2.10, Ti at 2.29 Å"}, {"atom": "O39", "spin": 0.36, "from_the_added_atom_angstrom": 3.9, "bonds": "Ti at 1.97, Ti at 2.00, Ti at 2.10 Å"}], "other_minima": [{"uncorrected_energy_over_this_in_hse06_ev": -0.42, "unpaired_electrons": 1, "carriers": "some trapped elsewhere in the film"}], "unpaired_electrons_tried_in_either_method": [1], "starts": {"HSE06": 5, "r²SCAN": 16}, "largest_force_ev_per_angstrom": 0.025, "relaxed_positions_of_atoms_that_moved_over_0.15_angstrom": {"O1": [3.13, 9.27, 5.48], "O3": [0.8, 1.95, 7.97], "O5": [7.57, 2.49, 9.26], "O6": [6.23, 10.18, 5.54], "O10": [9.6, 1.29, 10.53], "O16": [0.84, 0.58, 3.98], "O18": [6.49, 1.77, 6.94], "O30": [3.62, 0.9, 7.55], "O31": [9.83, 4.51, 8.64], "O43": [9.85, 7.17, 0.18], "O56": [9.16, 1.32, 7.18], "O66": [6.49, 4.44, 7.05], "Ti81": [4.39, -0.1, 6.05], "Ti87": [9.72, 5.62, 10.34], "Ti89": [2.56, 2.4, 7.6], "Ti90": [1.47, 8.39, 5.84], "Ti101": [0.14, 1.04, 6.21]}}, {"charge": "0", "unpaired_electrons": 0, "lowest_of_the_charges_tried_at_fermi_levels": "above 0.79 eV and below 2.28 eV", "formation_energy_in_r2scan_ev": 8.08, "bonds_of_the_added_Pb": "O at 1.99, O at 2.04, O at 2.08, O at 2.10, O at 2.14 Å", "unpaired_electrons_tried_in_either_method": [0], "starts": {"HSE06": 2, "r²SCAN": 9}, "largest_force_ev_per_angstrom": 0.041, "relaxed_positions_of_atoms_that_moved_over_0.15_angstrom": {"O1": [3.14, 9.29, 5.46], "O3": [0.8, 1.92, 7.98], "O5": [7.51, 2.45, 9.29], "O6": [6.23, 10.18, 5.54], "O10": [9.62, 1.28, 10.51], "O16": [0.84, 0.58, 3.96], "O18": [6.47, 1.76, 6.94], "O31": [9.73, 4.45, 8.65], "O56": [9.14, 1.32, 7.19], "Ti81": [4.39, -0.1, 6.05], "Ti90": [1.48, 8.39, 5.83], "Ti101": [0.13, 1.05, 6.24], "Pb108": [9.61, 2.47, 8.85]}}, {"charge": "−1", "unpaired_electrons": 1, "carriers": "on or beside the defect", "formation_energy_in_r2scan_ev": 10.09, "correction_included_in_hse06_ev": -0.11, "bonds_of_the_added_Pb": "O at 2.15, O at 2.17, O at 2.22, O at 2.23, O at 2.26 Å", "atoms_with_most_spin": [{"atom": "Pb108", "spin": 0.31}, {"atom": "O31", "spin": 0.19, "from_the_added_atom_angstrom": 2.2, "bonds": "Ti at 1.91, Ti at 2.11, Pb at 2.15 Å"}, {"atom": "O10", "spin": 0.15, "from_the_added_atom_angstrom": 2.2, "bonds": "Ti at 1.76, Pb at 2.23, Ti at 2.39 Å"}, {"atom": "O3", "spin": 0.11, "from_the_added_atom_angstrom": 2.2, "bonds": "Ti at 1.82, Ti at 1.99, Pb at 2.17 Å"}], "other_minima": [{"uncorrected_energy_over_this_in_hse06_ev": 0.08, "unpaired_electrons": 1}], "unpaired_electrons_tried_in_either_method": [1], "starts": {"HSE06": 3, "r²SCAN": 14}, "largest_force_ev_per_angstrom": 0.036, "relaxed_positions_of_atoms_that_moved_over_0.15_angstrom": {"O1": [3.13, 9.29, 5.47], "O3": [0.96, 1.9, 7.92], "O5": [7.63, 2.51, 9.34], "O6": [6.3, 10.25, 5.6], "O7": [8.73, 9.39, 0.17], "O10": [9.33, 1.1, 10.63], "O18": [6.64, 1.84, 6.95], "O21": [2.16, 3.04, 3.05], "O30": [3.8, 0.96, 7.5], "O31": [9.62, 4.64, 8.55], "O35": [1.31, 2.23, 0.65], "O37": [5.48, 1.42, 9.29], "O56": [9.24, 1.36, 7.29], "O57": [2.93, 0.58, 10.03], "O58": [6.39, 8.38, 1.37], "O65": [1.88, 1.92, 5.77], "O66": [6.48, 4.46, 7.08], "O71": [4.11, 1.18, 4.76], "Ti73": [7.7, 0.36, 6.6], "Ti77": [2.45, 1.48, 4.04], "Ti81": [4.46, -0.09, 5.99], "Ti88": [4.39, 10.41, 9.07], "Ti89": [2.65, 2.39, 7.49], "Ti92": [7.06, 0.75, 9.99], "Ti98": [10.42, 6.22, 7.41], "Ti105": [6.29, 3.01, 8.24], "Pb108": [9.88, 2.56, 9.04]}}, {"charge": "−2", "unpaired_electrons": 0, "carriers": "on or beside the defect", "lowest_of_the_charges_tried_at_fermi_levels": "above 2.28 eV", "formation_energy_in_r2scan_ev": 11.23, "correction_included_in_hse06_ev": -0.27, "bonds_of_the_added_Pb": "O at 2.25, O at 2.27, O at 2.38, O at 2.51 Å", "other_minima": [{"uncorrected_energy_over_this_in_hse06_ev": 0.37, "unpaired_electrons": 0}], "unpaired_electrons_tried_in_either_method": [0, 2], "starts": {"HSE06": 2, "r²SCAN": 20}, "largest_force_ev_per_angstrom": 0.021, "relaxed_positions_of_atoms_that_moved_over_0.15_angstrom": {"O1": [2.33, 9.64, 4.84], "O2": [3.6, 8.64, 8.82], "O3": [0.81, 2.11, 7.94], "O5": [7.53, 2.24, 9.44], "O6": [6.66, 10.56, 5.2], "O7": [7.5, 9.34, -0.12], "O9": [9.14, 0.3, 5.11], "O10": [9.87, 0.17, 11.0], "O11": [5.54, 4.15, 9.81], "O12": [1.96, 5.23, 2.08], "O14": [5.34, 8.18, 3.93], "O16": [0.79, 0.65, 3.44], "O18": [6.28, 1.55, 7.08], "O20": [7.84, 5.61, 10.52], "O21": [2.32, 2.86, 3.17], "O22": [5.22, 6.29, 11.07], "O25": [3.39, 4.94, 4.62], "O28": [0.64, 9.97, 6.76], "O30": [3.6, 0.93, 7.54], "O31": [9.66, 4.78, 8.74], "O35": [1.28, 2.48, 0.76], "O39": [0.68, 6.25, 9.27], "O42": [3.26, -0.03, 2.85], "O43": [9.81, 7.74, -0.11], "O44": [0.2, 8.66, 4.09], "O46": [1.38, 10.17, 1.29], "O47": [2.88, 3.36, 9.48], "O48": [1.72, 7.22, 7.32], "O49": [5.19, 9.95, 10.36], "O52": [6.13, 7.83, 9.16], "O55": [10.33, 4.92, 0.46], "O56": [9.09, 1.5, 7.33], "O57": [2.62, 0.79, 10.11], "O58": [6.32, 8.29, 1.65], "O61": [3.1, 8.08, 3.04], "O62": [1.23, 7.88, 1.57], "O63": [1.26, 8.79, 9.8], "O64": [8.13, 8.77, 3.12], "O65": [1.76, 1.76, 5.78], "O66": [6.53, 4.21, 7.14], "O67": [9.09, 0.28, 2.28], "O68": [5.1, 9.3, 6.95], "Ti73": [7.79, 0.36, 6.7], "Ti76": [0.47, 4.09, 2.0], "Ti77": [2.5, 1.28, 4.09], "Ti78": [2.85, 2.38, 11.14], "Ti79": [10.71, 1.1, 1.34], "Ti80": [6.61, 5.1, 0.24], "Ti81": [5.08, 0.45, 6.11], "Ti82": [6.89, 7.28, 3.3], "Ti84": [4.88, 7.69, 7.67], "Ti87": [9.64, 5.98, 10.22], "Ti88": [3.92, 10.54, 9.08], "Ti89": [2.49, 2.4, 7.4], "Ti90": [1.27, 8.46, 5.79], "Ti91": [3.81, 4.88, 10.07], "Ti92": [6.7, 0.45, 10.11], "Ti94": [7.57, 9.92, 1.64], "Ti95": [1.59, 9.35, 3.04], "Ti97": [10.96, 9.11, -0.04], "Ti98": [10.39, 6.2, 7.45], "Ti99": [7.14, 5.45, 6.01], "Ti100": [4.59, 9.22, 2.44], "Ti102": [2.19, 7.33, 9.19], "Ti105": [6.22, 2.89, 8.5], "Ti107": [5.61, 8.18, 10.97], "Pb108": [9.87, 2.65, 9.42]}}]}